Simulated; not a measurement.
{"formula": "Sr2Ir4InSb3", "space_group": "P-4m2", "property": "surface energy and work function", "of": {"face": "(1 0 0)", "terminations": ["SrIr2Sb2, with SrIr2InSb at 2.23 Å beneath it as cut", "SrIr2InSb, with SrIr2Sb2 at 2.23 Å beneath it as cut"]}, "method": {"name": "r²SCAN on a slab", "program": "dft", "known_error": "In our r²SCAN tests, work functions were 0.2 eV too low on average and up to 0.7 (37 faces of 16 crystals), and five elements' mean surface energies within 21% of measurement; compounds' are untested."}, "notes": ["The surface stress is rough: in our test on one face of a metal, it went from 0.8 to 1.9 N/m with the mesh and the thickness.", "The cut breaks 12.2 Sr–Ir (3.40 to 3.55 Å), 10.2 Sr–Sb (3.41 to 3.54 Å), 6.1 Ir–Sb (2.66 to 2.67 Å), 4.1 In–Sb (3.15 Å), 4.1 Ir–Ir (3.15 Å), 2.0 Ir–In (2.67 Å) and 2.0 Sr–In (3.54 Å) bonds per nm², for the two new faces together.", "The slab's two sides differ, so its energy and stress are their means, and any pair of numbers is in the order of the terminations.", "The slab is bare and stoichiometric. A learned potential (PET-OMat) chose its cut and starting positions, from which r²SCAN relaxed it, with its middle held. A reconstruction may have been missed, and no other thickness was tried.", "The values leave out spin–orbit coupling."], "values": {"mean_surface_energy_J_per_m2": 0.89, "work_function_eV": [3.83, 3.82], "mean_tensile_surface_stress_averaged_over_directions_N_per_m": 1.9, "outer_atoms_move_out_from_slab_middle_A": [{"Sr": -0.04, "Ir": {"least": -0.47, "greatest": 0.12}, "Sb": 0.18}, {"Sr": -0.05, "Ir": {"least": -0.44, "greatest": -0.07}, "In": 0.33, "Sb": 0.2}]}, "structure": {"cell": {"a": 4.455, "c": 11.033}, "sites": [["Sr", "2g", 0, 0.5, 0.2504], ["Ir", "1a", 0, 0, 0], ["Ir", "1b", 0.5, 0.5, 0], ["Ir", "2g", 0, 0.5, 0.6342], ["In", "1c", 0.5, 0.5, 0.5], ["Sb", "1d", 0, 0, 0.5], ["Sb", "2g", 0, 0.5, 0.8677]], "relaxed_in": "r²SCAN", "starting_structure": "a calculated one from the Alexandria database", "slab": {"atoms": 30, "thickness_A": 13.4, "surface_cell": {"a": 4.45, "b": 11.03, "gamma": 90.0}}}, "ground_state": {"method": "r²SCAN", "program": "dft", "energy_above_hull_meV_per_atom": 27, "magnetic_order": "none"}, "run_times": {"this_property": ["The learned potential PET-OMat, first guess at the structure, which DFT may not use (10 atoms): 13 s on 4 vCPUs (AMD EPYC).", "The learned potential PET-OMat, screening and relaxations of candidate slabs, 3 runs (at most 112 atoms): from 39 s (1 face) to 4.8 min (13 faces) on 16 vCPUs (AMD EPYC), summing to 6.7 min.", "r²SCAN relaxation in a fixed cell, 4 runs (cell with vacuum): from 11 s (10 atoms, 81 k-points, 5 steps) to 3.8 min (30 atoms, 36 k-points, 6 steps) on 16 vCPUs, summing to 7.0 min.", "r²SCAN single point, 6 runs: from 24 s (10 atoms, 1,040 k-points) to 2.8 min (30 atoms, 65 k-points, cell with vacuum) on 16 vCPUs, summing to 8.1 min.", "r²SCAN single point (10 atoms, 169 k-points, cell with vacuum): 66 s on 4 vCPUs (Intel Xeon).", "Together these used 5.9 vCPU-hours.", "These runs were for 4 cuts of its faces together."]}}